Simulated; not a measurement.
{"formula": "CsSnI3", "space_group": "Pnma", "property": "the band gap in LAK, TASK, mTASK or HLE17, semilocal stand-ins for a hybrid", "method": {"name": "a meta-GGA made for gaps, starting from the crystal as relaxed in r²SCAN+rVV10", "program": "VASP 6.6.1", "settings": {"functional": "TASK"}, "run_in": "TASK", "in_general": "Each meta-GGA is self-consistent on the ground state's structure and magnetic order, without spin–orbit coupling. Against measured gaps, our mean signed errors for s–p semiconductors and for insulators over 4.5 eV were: TASK +0.1 and −0.5 eV, mTASK +0.4 and +0.5, LAK −0.2 and −2.4, HLE17 −0.3 and −1.7, and r²SCAN −0.6 and −2.5. All were low for oxides with empty d shells, and TASK averaged −0.7 in oxides and fluorides. VASP gives the levels, and our own scripts find the band edges. Any check in GPAW calls Libxc through a wrapper of our own for LAK and HLE17, and makes some of its PAW files afresh.", "caveats": ["Two forms have this group. This is the black perovskite, and the yellow form is calculated apart."]}, "structure": {"cell": {"a": 8.816, "b": 12.326, "c": 8.381}, "sites": [["Cs", "4c", 0.07, 0.25, 0.526], ["Sn", "4a", 0, 0, 0], ["I", "4c", 0.0018, 0.25, 0.0623], ["I", "8d", 0.1992, 0.5311, 0.3055]], "relaxed_in": "r²SCAN+rVV10", "starting_structure": "a calculated one from the Materials Project"}, "values": {"band_gap_in_TASK_in_eV": 1.29, "excess_of_the_least_direct_gap_over_the_band_gap_in_TASK_in_eV": 0}, "notes_on_the_results": {"notes": ["Band gap in TASK, by VASP, on the structure that r²SCAN+rVV10 gave: 1.29 eV, direct, at Γ.", "Band gap in r²SCAN+rVV10 itself, by our DFT code in the ground state: 0.81 eV, direct, at Γ."]}, "run_times": {"this_calculation": ["VASP, TASK ground state and band-edge search (20 atoms, 24 k-points): 13 min on 16 vCPUs (AMD EPYC)."]}}